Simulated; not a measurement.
{"formula": "Co2MoAl", "space_group": "P4/mmm", "property": "magnetic ordering temperature, exchange couplings and magnons", "method": {"name": "r²SCAN linear response, with a classical Monte Carlo", "program": "The DFT code and UppASD 6.0.2"}, "notes": ["The spins are turned slightly, with all the electrons free to relax, and the energy is mapped on E = −Σ J e·e over pairs of unit vectors, so a positive J favours parallel spins.", "The Curie–Weiss temperature is much rougher than an ordering temperature, and can have the wrong sign where couplings compete.", "A coupling's neighbours are the number of such pairs that an atom of its first site has, on average.", "The remaining notes are on the crystal's structure and ground state.", "r²SCAN puts the magnetic metals Cr, Fe and Co too low in energy beside many of their compounds, so one that has been made can seem unstable, most of all where that element is among its competing phases.", "r²SCAN can give a metal moments that are too large, or that the real one lacks, and can choose the wrong order."], "caution": "Some of these results are doubtful; see the notes after them.", "structure": {"cell": {"a": 2.754, "c": 6.518}, "sites": [["Co", "2g", 0, 0, 0.2665], ["Mo", "1c", 0.5, 0.5, 0], ["Al", "1d", 0.5, 0.5, 0.5]], "relaxed_in": "r²SCAN", "starting_structure": "a calculated one from the Alexandria database"}, "values": {"neel_temperature_K": 437, "mean_field_temperature_K": 652, "curie_weiss_temperature_K": -803, "model_keeps_the_order": true, "magnon_bandwidth_meV": 396, "fastest_magnon_speed_km_per_s": 100, "slowest_magnon_speed_km_per_s": 73, "mean_spins_with_what_they_induce_μB": {"Co": 1.04}, "chief_couplings": [{"pair": "Co–Co", "distance_Å": 2.75, "neighbours": 4, "spins": "opposed", "J_meV": -33.5}, {"pair": "Co–Co", "distance_Å": 3.04, "neighbours": 1, "spins": "parallel", "J_meV": 19.6}, {"pair": "Co–Co", "distance_Å": 3.47, "neighbours": 1, "spins": "opposed", "J_meV": -29.8}, {"pair": "Co–Co", "distance_Å": 3.89, "neighbours": 4, "spins": "parallel", "J_meV": -4.8}, {"pair": "Co–Co", "distance_Å": 4.1, "neighbours": 4, "spins": "opposed", "J_meV": -5.5}, {"pair": "Co–Co", "distance_Å": 5.51, "neighbours": 4, "spins": "parallel", "J_meV": -4.4}]}, "ground_state": {"method": "r²SCAN", "program": "dft", "energy_above_hull_meV_per_atom": 59, "magnetic_order": "antiferromagnetic"}, "notes_on_the_results": {"notes": ["The state that began with all its spins parallel has lost its moments, and lies 69 meV per spin above this order in r²SCAN, which is far less than parallel spins do in the model. So its spins don't follow the model, and none of these values can be relied on.", "In this calculation it is a metal.", "All of one atom's couplings add up to: Co +168 meV. In such a sum each counts as positive where it favours this order. The model fades them out between 12 and 24 Å, and each sum is of the faded ones, though the chief couplings are given whole. In the model, parallel spins lie 188 meV per spin above this order, with the structure held.", "In the model this order is stable against every small turn, so no spiral, canting or other order lies lower.", "Moments this small change their size as they turn, which the model leaves out, so the temperatures may be wrong by a factor of two or more. Couplings that oppose this order cancel 34% of those that favour it. The Monte Carlo's figure is sensitive to errors in that share.", "The magnons are from linear spin-wave theory without anisotropy. The higher magnons would be broadened by the electrons' spin flips. The model holds these small moments at a fixed size, so its magnons may be far off.", "The response is on a k-mesh of 1,125 points, with a smearing of 0.1 eV.", "A metal's distant couplings converge slowly. In our test on 142 metals of up to 16 atoms, by the force theorem, a k-mesh 1.5 times as fine, with the couplings faded out by 36 Å, changed the mean-field temperature by a median 1%. It changed those stiffnesses and magnon speeds that we would give as values by a median 3%, and one in ten by over 14%, and it reversed the order's stability against small turns in 9 of the metals."]}, "run_times": {"this_property": ["r²SCAN single point (8 atoms, 147 k-points, spin-polarised, light settings): 10 s on 4 vCPUs (AMD EPYC).", "r²SCAN single point with exchange couplings (8 atoms, 1,125 k-points, spin-polarised): 5.2 min on 8 vCPUs (Intel Xeon).", "UppASD, classical Heisenberg Monte Carlo temperature scan with the model's ground state and spin waves (4 spins and 4,756 couplings per cell, supercells of some thousands of spins): 8.2 min on 4 vCPUs (AMD EPYC).", "Together these used 75 vCPU-minutes."]}}